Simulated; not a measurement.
{"film": "RuAl", "face": "RuAl(100)", "precursor": "[RuCl2(CO)3]2", "co_reactants": ["Al(CH3)2Cl", "H2"], "about": "A calculated cycle of thermal atomic layer deposition (ALD), in growth on one face of the film itself, so it says nothing of nucleation on another material. Its values are calculated, and use a measurement only where they say so. The precursor and the process may never have been tried, and volatility wasn't calculated. * marks an adsorbed species, (g) a gas and (s) a solid. Formulas show which atoms are joined, and no multiple bonds.", "caveat": "In rev-vdW-DF2's tests of this slab with Cl, CO and an adatom, a finer k-mesh than the energies' moved an energy of adsorption by up to 0.02 eV (0.9%), a wider cell (where the site was the same) by 0.02 eV (0.9%), and more held layers by 0.02 eV (1.2%), where the percentages are of those energies' mean size.", "series": ["Thermal ALD on RuAl(100) with Al(CH3)2Cl and then H2, in which the metal's precursor changes", "Thermal ALD on RuAl(100) from [RuCl2(CO)3]2, in which the co-reactant changes", "Thermal ALD from [RuCl2(CO)3]2 and Al(CH3)2Cl and then H2, in which the film or its face changes"], "conditions": "[RuCl2(CO)3]2 at 10 Pa for 2 s, then Al(CH3)2Cl at 100 Pa for 10 s, then H2 at 100 Pa for 10 s, each followed by 5 s in vacuum. Single RuCl2(CO)3 units are in equilibrium with larger molecules, which are taken to land as such units with no barrier. Single Al(CH3)2Cl units are in equilibrium with larger molecules, which are taken to land as such units with no barrier.", "method": {"slab": "The slab was cut from the crystal at rev-vdW-DF2's lattice (a = 2.993 Å), and is 8.8 Å thick, with its lowest 57% of atoms held and Al outermost. In rev-vdW-DF2 it had the lowest surface energy of 8 endings of 5 low-index faces that aren't polar, each in its smallest cell, at chemical potentials midway between those of the film's equilibria with its two neighbouring solids.", "dft": "Plane-wave PAW DFT in our DFT code. Each adsorbed fragment and each step was calculated alone on a slab about 11 to 14 Å wide. Learned potentials proposed poses and paths, and rev-vdW-DF2 gave the structures and the adsorbates' harmonic vibrations. r²SCAN+rVV10, optB88-vdW and RPBE are single points on those. optB88-vdW is close kin to rev-vdW-DF2, so their agreement shows little. RPBE has no dispersion, and can leave a molecule unbound on those structures, which acts as a false barrier to its landing, so its kinetics means little for bulky precursors.", "network": "The steps were listed by rule: the loss of each ligand, the scissions of small fragments, chosen transfers of H and of ligands, and the ways to volatile products. A step outside that list may be faster. A metal complex or silane that any of our cycles doses is taken only in the pose in which it lands, even where a step makes it on the face. Some have a form that is lower by 0.2 to about 2 eV, so such a step can be far too slow. No step here joins C* to C2*, which can matter. The co-reactant by itself runs on all this cycle's steps, which depend on the precursor's ligands, so its own deposit, and whether growth counts as self-limited, can differ greatly between cycles on one face.", "rates": "Harmonic transition-state theory, on the adsorbates' own modes less a saddle's lowest, with those under 50 cm⁻¹ raised to that, and ideal gases with their full entropy. There's no tunnelling, and equivalent paths count once. Diffusion and a molecule's landing in its adsorbed state are assumed to have no barrier. An atom joins or leaves a solid, with no barrier, as a bare adatom. On a flat face a lone one usually lies well above the solid, so the last ligand may leave more easily at a real step or island. A metal atom can also do so with one of the face's O, as at a kink, and in a further run with one halogen. Either can give etching, which may or may not be real. Where DFT's layers of a compound film's own elements, or of Al or Zn, gather into islands, atoms also pass straight between those and the solids, which can speed etching as well as growth, though a step's values are a lone adatom's. Other atoms first have to leave theirs.", "simulation": "Our own mean-field rate equations, with 15 sites a nm² and nothing fitted to measurements, ran from the clean face for up to 100 cycles. Residues can go on building up for thousands, so even a growth that isn't marked as still changing may later fall, or stop. By-products never return, one with a metal, Si or B but no C or H leaves no faster than its vapour pressure in that functional allows (where it isn't also a reactant, and the calculated solids and 100 Pa of O2 can make it up; RPBE's is often many powers of ten above the others', and can give false etching), and the face keeps its structure. In a cycle, residues stay on top and block the face, and a solid that their chemical potentials favour is only noted. The precursor was also run by itself, on the steps that all its cycles on this face share, and once more with its metal's carbides, nitrides, oxides and phosphides free to grow and one atomic layer of the film within reach. Any carbon of its own can also become graphite, with no barrier, in a third such run, and in no other. In those three its own O, and its N except on a nitride, are crowded as its other fragments are. No other solid has a surface of its own, so the model can miss the growth of an oxide that ends a real window. The cycles ended sooner only where they repeated exactly, or were very slow to integrate. Any others are marked as still changing if their deposit varied by over 5% plus 0.005 atoms a nm² in the last 30, unless they swing. A swing's mean can depend on the time steps. The metal and each calculated compound of the film's two elements can grow, with no barrier to nucleation or to mixing, though a bare metal atom reaches a compound only through its pure solid, and one atomic layer of the earlier film can react in each cycle, or in the whole of a reactant's run by itself. Many windows rest on that depth. Bare foreign adatoms that are under 1e-20 a site name no solid, unless the face also holds islands of them, or bare carbon chains. A gas whose solids weren't calculated is assumed to have another halide's vapour pressure: RuCl3 takes RuI3's. In rev-vdW-DF2 at 300 °C, 37 pairs of one metal's like chlorides, bromides and iodides, of which at least one was under 100 Pa, differed by a mean 0.8 powers of ten (6% of the free energy of vaporisation), and Mo's and Rh's fluorides by up to 4.", "crowding": "A fragment's binding weakens as in DFT's layers of it, or of one with the same two or more atoms other than H, and steeply beyond the densest, which a small cell can make too sharp for a large ligand. Any other, and NH3, is raised by the layer's spreading pressure times its van der Waals footprint, and if it's volatile by at most its binding. Any attraction in DFT's layers is left out, unless single atoms gather into islands. A gas with a calculated vapour pressure counts as volatile above 1e-4 Pa, a sharp switch that can itself start or stop the growth. Only this cycle's own layers lend their curves, so another cycle on this face may crowd the same fragment differently. A molecule that may lie on top of the layer takes almost no room, so one that evaporates slowly can pile up past a layer. A metal complex's saddle is raised as its reactants are, and any other by the mean of its two sides. There are no hydrogen bonds between unlike species, so NH3 and H2O are hindered too much. In 5678 of our rev-vdW-DF2 calculations of a fragment or a saddle in a layer of another, made after this rule was chosen, the mean rise was 0.52 eV, and 0.80 eV by this rule, whose mean error was 0.50 eV (77% of the rises' mean size). 40% of those layers were of O, CO, Cl or F, and 75% on pure metals. A full layer can jam, since a step's products need their whole size in it, which can give a false lack of growth. Growth can be very sensitive to those sizes: making one residue 7% smaller cut one cycle's a hundredfold, and giving fragments that differ only in H their own sizes, in place of one, moved some onsets by over 200 K, in several functionals alike. The model also assumes that H crowds only H, that bare metal atoms crowd only each other, that a co-reactant's own O, N, halogen, Si, B, Al or Zn species crowd only each other (but for O beside a halide or oxide precursor), and that all the rest crowd each other. In DFT's layers those groups do crowd each other. The assumption stands in for a real layer's defects and for reactions on top of it, so the groups' amounts can add up to more than a real face holds. One further run has a single group."}, "checks_against_measurements": ["This model missed our pass mark against published processes (70% of each outcome right, and temperatures within 50 K, better than guessing their median and 75% in order). So did an earlier version, whose cases guided its changes. It ran at its own doses, on flat faces, and is fitted to no case, but wasn't built blind to any. Growth counted, self-limited or not, at any temperature that the paper tried, unless one foreign solid stayed favoured. The figures are rev-vdW-DF2's. Its new cases are too few for a pass. Of 6 processes that grew the metal, it grew it in 3, but all of those are just old cases with one more dose. In 6 that grew an oxide or a nitride, it grew no metal, but nothing else either. For 7 precursors, its temperatures of decomposition were a mean 219 K from the published ones (42% of the absolute temperature; +162 K with its sign), or 120 K (23%; +40 K) if their carbon can become graphite, against 85 K for guessing their median. Many of the published ones are only upper bounds, and one is disputed. On the old cases, which are no test of the changes, it grew the metal in 19 of the 24 that did (RPBE in 4, and rev-vdW-DF2 in 2 if every adsorbate crowds every other), and wrongly in 3 of the 11 that didn't. It was off by 78 K (16%; +58 K) in 18 lowest reported temperatures of growth, against 47 K for guessing, and by 267 K (50%; +255 K) in 8 of decomposition, or 126 K (24%; +37 K) with graphite, against 86 K. Temperatures outside 50 to 650 °C count as those ends, and without graphite 9 of the 15 precursors didn't decompose below 650 °C. Most of the processes that grew the metal burn the ligands of Ru, Rh or Ir, and none confirms the model's growth from a chloride, or of a silicide or an aluminide.", "Against the tabulated enthalpies of 26 whole reactions of 12 precursors (halides, carbonyls and RuO₄), for each molecule of precursor, the mean absolute error was 1.57 eV (47% of the mean size) in rev-vdW-DF2, 1.59 (47%) in r²SCAN+rVV10, 1.94 (57%) in optB88-vdW and 1.76 (52%) in RPBE. Every one was too far uphill in every method, so the methods' spread doesn't show this error. VASP repeated three of them in all but RPBE, and was a further 0.05 to 0.36 eV uphill (2% to 13% of the error). In rev-vdW-DF2, 93 differences between them of over 0.3 eV (5.1 on average) were 15% off, and 95% had the right sign. So rev-vdW-DF2 missed our pass mark (0.5 eV and 15%). For 3 that burn two precursors' ligands, the mean absolute error was 5.53 eV (8.9% of the mean size) in rev-vdW-DF2, 4.46 (7.1%) in r²SCAN+rVV10, 5.67 (9.1%) in optB88-vdW and 4.88 (7.8%) in RPBE. So rev-vdW-DF2 missed our pass mark (the same).", "Against 15 barriers of small molecules on Ru, Rh, Ir and NiAl, derived from measurements (three are those of functionals that match molecular beams, one of them RPBE), the mean absolute error was 0.41 eV (46% of the mean size) in rev-vdW-DF2, 0.50 (55%) in r²SCAN+rVV10, 0.35 (39%) in optB88-vdW and 0.16 (18%) in RPBE. On average rev-vdW-DF2 put the 7 from the gas 0.56 eV (77%) too low, the 5 splittings on the surface 0.29 eV (31%) too low and the 3 recombinations 0.28 eV (22%) too high. In rev-vdW-DF2, 29 differences between them of over 0.2 eV (0.87 on average) were 58% off, and 86% had the right sign. So rev-vdW-DF2 missed our pass mark (0.2 eV and 25%, with differences under 50% off and 85% right in sign). RPBE met it. Trends between faces are barely tested. No measured case had a halogen, a precursor or a large ligand, or was on Mo or a silicide.", "Against 9 binding energies of H, O and small molecules on Ru, Rh and Ir, derived from measurements, the mean absolute error was 0.33 eV (29% of the mean size) in rev-vdW-DF2, 0.49 (43%) in r²SCAN+rVV10, 0.33 (29%) in optB88-vdW and 0.29 (25%) in RPBE. In rev-vdW-DF2, all of them were too strong. RPBE's error is mostly that of NH₃ and two alkanes, which it binds too weakly or not at all. In rev-vdW-DF2, 7 differences between them of over 0.2 eV (0.61 on average) were 25% off, and 100% had the right sign. So rev-vdW-DF2 missed our pass mark (0.2 eV and 25%, with differences under 50% off and 85% right in sign). Trends between faces are barely tested. No measured case had a halogen, a precursor or a large ligand, or was on Mo or a compound."], "this_network": {"fragments": 69, "steps": {"with a saddle": 103, "with no saddle on their lowest proposed path": 7, "with an estimated top": 4, "dropped, since a fragment of theirs falls apart by itself": 1, "left out for want of a value": 1}, "layers": 15, "left_out": ["RuCl* + H* → Ru* + HCl*"]}, "how_steps_are_given": "Each functional's list is the reaction energy and the barrier (electronic, in eV), and log10 of the rate constant per second at 200, 300 and 400 °C. All are for the bare face, and count from reactants that lie apart, so crowding changes them. A rate is the constant times each reactant's coverage, and a landing's is for one site at its dose's pressure. The bonds and the prefactor are rev-vdW-DF2's, and the prefactor goes with the electronic barrier at 300 °C. The lists of fastest steps rank only scissions, chosen transfers and desorption, and not additions or most other reverse steps, which may be faster.", "cycle": {"simulation": "rev-vdW-DF2's at 350 °C", "outcome": "self-limited growth, off the film's composition; a dose converts or removes nearly all of the main solid within reach, so the amounts may depend on that assumed depth", "its last cycle's balance for each Ru atom, to two figures, without traces but with side reactions, which an endless supply of gas can make huge": "0.16 [RuCl2(CO)3]2(g) + 0.68 RuCl2(CO)3(g) + 13 [Al(CH3)2Cl]2(g) + 8900 Al(CH3)2Cl(g) + 0.064 H2(g) → 0.98 RuAl2(s) + 4500 Al(CH3)3(g) + 0.43 AlH(CH3)2(g) + 4500 Al(CH3)Cl2(g) + 0.13 AlCl3(g) + 0.15 AlCl(g) + 0.077 C2H2(g) + 3 CO(g) + 8.6 CH3(g)", "route": "One closed route along that cycle's net flows, for one unit of RuAl2. Others run beside it, so its net reaction needn't be the balance. On balance this route takes up no H2.", "net": {"reaction": "RuCl2(CO)3(g) + 3 [Al(CH3)2Cl]2(g) → RuAl2(s) + 4 Al(CH3)Cl2(g) + 3 CO(g) + 8 CH3(g)", "electronic energy, and free energy at 200, 300 and 400 °C with each gas at 1 bar, in eV": {"rev-vdW-DF2": [16.7, 7.95, 6.36, 4.78], "r²SCAN+rVV10": [15.7, 6.95, 5.35, 3.78], "optB88-vdW": [16.77, 8.02, 6.43, 4.85], "RPBE": [14.59, 5.84, 4.24, 2.67]}, "agreement": "The functionals agree on the sign at 300 °C, where they differ by up to 2.19 eV, or 39% of its mean size.", "by_other_methods": {"about": "Enthalpy at 298 K, partly from measurement. The gases and the solid's free atoms are in each method, in Gaussians, with rev-vdW-DF2's vibrations. The atoms condense by their elements' measured enthalpies of sublimation (CRC Handbook, 2000), and a compound forms from its elements in rev-vdW-DF2. It has no spin–orbit coupling, whose lowering of a heavy atom would put deposition further downhill. No rate or simulation uses it. Against the tabulated enthalpies of 12 reductions of gaseous halides and oxides by H₂, the mean absolute error was 0.46 eV (20% of the mean size) in ωB97M-V, 0.55 (23%) in ωB97M(2) and 0.35 (15%) in CCSD(T). So ωB97M-V missed our pass mark (0.5 eV and 15%). On the 26 reactions by which the slabs' methods were checked, the mean absolute error was 0.72 eV (21% of the mean size) in ωB97M-V, 0.85 (25%) in ωB97M(2) and 0.32 (9.4%) in CCSD(T). On the 3 that burn ligands, the mean absolute error was 1.68 eV (2.7% of the mean size) in ωB97M-V, 1.68 (2.7%) in ωB97M(2) and 0.32 (2.1%) in CCSD(T) (on the 1 that gave a value). No scored case had Rh or Ir.", "enthalpy_at_25_°C_eV": {"CCSD(T)": 14.61, "ωB97M-V": 14.99, "ωB97M(2)": 15.56}}}, "doses": [{"dose": "[RuCl2(CO)3]2", "sum": "RuAl2(s) + RuCl2(CO)3(g) → 2 RuAl(s) + 3 CO(g) + 2 Cl*", "steps": [{"step": "RuCl2(CO)3(g) → RuCl2(CO)3*", "rev-vdW-DF2": [-4.45, 0.0, 1.3, 2.9, 3.6], "r²SCAN+rVV10": [-4.58, 0.0, 0.2, 2.0, 3.1], "optB88-vdW": [-4.62, 0.0, 0.9, 2.5, 3.5], "RPBE": [-3.24, 0.0, 3.7, 3.7, 3.6]}, {"step": "RuCl2(CO)3* → RuCl2(CO)2* + CO*", "rev-vdW-DF2": [-0.17, 0.72, 4.1, 5.4, 6.3], "r²SCAN+rVV10": [-0.09, 0.67, 4.6, 5.8, 6.6], "optB88-vdW": [-0.11, 0.82, 3.0, 4.5, 5.5], "RPBE": [0.1, 1.06, 0.4, 2.4, 3.7], "bonds_at_the_saddle": "Ru–C 2.59 Å", "log10_prefactor": 11.7}, {"step": "RuCl2(CO)2* → RuCl2(CO)* + CO*", "rev-vdW-DF2": [0.82, 1.37, -0.4, 2.2, 4.0], "r²SCAN+rVV10": [0.96, 1.55, -2.2, 0.6, 2.7], "optB88-vdW": [0.69, 1.25, 1.0, 3.3, 4.9], "RPBE": [0.53, 1.17, 1.8, 4.0, 5.5], "bonds_at_the_saddle": "Ru–C 3.13 Å", "log10_prefactor": 14.2}, {"step": "RuCl2(CO)* → RuCl(CO)* + Cl*", "rev-vdW-DF2": [-0.17, 0.14, 11.2, 11.5, 11.7], "r²SCAN+rVV10": [-0.06, 0.21, 10.5, 10.9, 11.2], "optB88-vdW": [-0.17, 0.13, 11.4, 11.6, 11.8], "RPBE": [-0.5, 0.08, 11.9, 12.1, 12.2], "bonds_at_the_saddle": "Ru–Cl 3.51 Å", "log10_prefactor": 12.8}, {"step": "RuCl(CO)* → RuCl* + CO*", "rev-vdW-DF2": [1.24, 1.6, -4.2, -1.3, 0.8], "r²SCAN+rVV10": [1.44, 1.68, -5.1, -2.0, 0.2], "optB88-vdW": [1.16, 1.64, -4.7, -1.6, 0.5], "RPBE": [1.01, 1.66, -4.9, -1.8, 0.3], "bonds_at_the_saddle": "Ru–C 2.83 Å", "log10_prefactor": 12.8}, {"step": "RuCl* → Ru* + Cl*", "rev-vdW-DF2": [0.06, 0.56, 6.5, 7.5, 8.3], "r²SCAN+rVV10": [0.13, 0.62, 5.9, 7.0, 7.8], "optB88-vdW": [0.0, 0.53, 6.9, 7.8, 8.5], "RPBE": [0.06, 0.64, 5.6, 6.8, 7.6], "bonds_at_the_saddle": "Ru–Cl 3.09 Å", "log10_prefactor": 12.5}, {"step": "CO* → CO(g)", "times": "3", "rev-vdW-DF2": [0.86, 0.86, 6.8, 8.2, 9.2], "r²SCAN+rVV10": [0.86, 0.86, 6.7, 8.2, 9.1], "optB88-vdW": [0.88, 0.88, 6.6, 8.0, 9.0], "RPBE": [0.59, 0.59, 9.6, 10.5, 11.1], "log10_prefactor": 15.7}, {"step": "Ru* → Ru(s)", "reaction_energy_eV": {"rev-vdW-DF2": -1.54, "r²SCAN+rVV10": -1.83, "optB88-vdW": -1.37, "RPBE": -1.11}}, {"step": "2 RuAl2(s) → Ru2Al3(s) + Al*", "times": "1/2", "reaction_energy_eV": {"rev-vdW-DF2": 1.53, "r²SCAN+rVV10": 1.82, "optB88-vdW": 1.45, "RPBE": 1.48}}, {"step": "Ru2Al3(s) → 2 RuAl(s) + Al*", "reaction_energy_eV": {"rev-vdW-DF2": 1.61, "r²SCAN+rVV10": 2.03, "optB88-vdW": 1.53, "RPBE": 1.57}}, {"step": "4/13 Ru(s) + Al* → 1/13 Ru4Al13(s)", "times": "13/4", "reaction_energy_eV": {"rev-vdW-DF2": -1.43, "r²SCAN+rVV10": -1.78, "optB88-vdW": -1.38, "RPBE": -1.39}}, {"step": "1/7 Ru4Al13(s) → 2/7 Ru2Al3(s) + Al*", "times": "7/4", "reaction_energy_eV": {"rev-vdW-DF2": 1.04, "r²SCAN+rVV10": 1.33, "optB88-vdW": 0.99, "RPBE": 1.0}}]}, {"dose": "Al(CH3)2Cl", "sum": "2 RuAl(s) + 3 [Al(CH3)2Cl]2(g) + 2 Cl* → 2 RuAl2(s) + 4 Al(CH3)Cl2(g) + 8 CH3(g)", "steps": [{"step": "[Al(CH3)2Cl]2(g) → 2 Al(CH3)2Cl*", "times": "3", "rev-vdW-DF2": [-2.27, 0.0, 4.4, 2.6, 1.0], "r²SCAN+rVV10": [-2.47, 0.0, 4.7, 3.8, 2.2], "optB88-vdW": [-2.25, 0.0, 4.5, 3.0, 1.4], "RPBE": [-0.83, 0.0, 1.1, -0.5, -2.0]}, {"step": "Al(CH3)2Cl* + Cl* → Al(CH3)2Cl2*", "times": "6", "rev-vdW-DF2": [0.12, 0.15, 10.2, 10.5, 10.7], "r²SCAN+rVV10": [0.02, 0.15, 10.2, 10.5, 10.7], "optB88-vdW": [0.19, 0.19, 9.6, 10.1, 10.4], "RPBE": [0.4, 0.4, 7.4, 8.2, 8.8], "bonds_at_the_saddle": "Al–Cl 3.49 Å", "log10_prefactor": 11.8}, {"step": "Al(CH3)2Cl2* → Al(CH3)Cl2* + CH3*", "times": "6", "rev-vdW-DF2": [-0.18, 0.39, 10.0, 10.8, 11.2], "r²SCAN+rVV10": [0.0, 0.55, 8.3, 9.3, 10.0], "optB88-vdW": [-0.29, 0.3, 11.0, 11.6, 11.9], "RPBE": [-0.49, 0.23, 11.8, 12.2, 12.5], "bonds_at_the_saddle": "Al–C 3.68 Å", "log10_prefactor": 14.2}, {"step": "Al(CH3)Cl2* → AlCl2* + CH3*", "times": "2", "rev-vdW-DF2": [0.73, 1.03, 2.3, 4.2, 5.5], "r²SCAN+rVV10": [0.89, 1.33, -0.9, 1.6, 3.3], "optB88-vdW": [0.71, 0.99, 2.7, 4.5, 5.8], "RPBE": [0.6, 0.88, 3.9, 5.5, 6.6], "bonds_at_the_saddle": "Al–C 2.53 Å", "log10_prefactor": 13.2}, {"step": "Al(CH3)Cl2* → Al(CH3)Cl2(g)", "times": "4", "rev-vdW-DF2": [2.19, 2.19, -4.9, -1.0, 1.8], "r²SCAN+rVV10": [2.31, 2.31, -6.1, -2.0, 0.9], "optB88-vdW": [2.25, 2.25, -5.4, -1.4, 1.4], "RPBE": [1.35, 1.35, 4.1, 6.5, 8.1], "log10_prefactor": 18.3}, {"step": "AlCl2* → AlCl* + Cl*", "times": "2", "rev-vdW-DF2": [0.1, 0.34, 9.3, 9.9, 10.3], "r²SCAN+rVV10": [0.47, 0.72, 5.2, 6.6, 7.5], "optB88-vdW": [0.07, 0.32, 9.5, 10.1, 10.5], "RPBE": [0.06, 0.41, 8.5, 9.2, 9.8], "bonds_at_the_saddle": "Al–Cl 3.56 Å", "log10_prefactor": 12.9}, {"step": "AlCl* → Al* + Cl*", "times": "2", "rev-vdW-DF2": [-0.1, 0.23, 10.2, 10.6, 10.9], "r²SCAN+rVV10": [-0.08, 0.33, 9.1, 9.7, 10.1], "optB88-vdW": [-0.11, 0.18, 10.7, 11.0, 11.2], "RPBE": [-0.24, 0.22, 10.2, 10.6, 10.9], "bonds_at_the_saddle": "Al–Cl 3.65 Å", "log10_prefactor": 12.6}, {"step": "RuAl(s) + Al* → RuAl2(s)", "times": "2", "reaction_energy_eV": {"rev-vdW-DF2": -1.57, "r²SCAN+rVV10": -1.93, "optB88-vdW": -1.49, "RPBE": -1.52}}, {"step": "CH3* → CH3(g)", "times": "8", "rev-vdW-DF2": [2.35, 2.35, -8.4, -4.3, -1.4], "r²SCAN+rVV10": [2.12, 2.12, -5.9, -2.2, 0.3], "optB88-vdW": [2.38, 2.38, -8.7, -4.5, -1.6], "RPBE": [2.03, 2.03, -5.0, -1.5, 1.0], "log10_prefactor": 16.4}]}]}, "competing_reactions": {"fastest_steps_of_each_reactant_and_ligand": {"RuCl2(CO)3*": [{"step": "RuCl2(CO)3* + Al* → RuCl(CO)3* + AlCl*", "rev-vdW-DF2": [-0.67, 0.0, 13.0, 13.1, 13.1], "r²SCAN+rVV10": [-0.63, 0.0, 13.0, 13.1, 13.0], "optB88-vdW": [-0.55, 0.0, 13.0, 13.1, 13.1], "RPBE": [-0.3, 0.26, 10.0, 10.4, 10.7], "bonds_at_the_saddle": "Ru–Cl 2.67 Å, Cl–Al 4.03 Å", "log10_prefactor": 13.1}, {"step": "RuCl2(CO)3* + Al(CH3)2* → RuCl(CO)3* + Al(CH3)2Cl*", "note": "Its lowest proposed path had no saddle. Any further barrier is the height of a pose on that path over the lowest one.", "rev-vdW-DF2": [-1.31, 0.0, 13.0, 13.1, 13.1], "r²SCAN+rVV10": [-1.38, 0.0, 12.7, 12.6, 12.6], "optB88-vdW": [-1.18, 0.0, 13.0, 13.1, 13.1], "RPBE": [-0.91, 0.1, 11.1, 11.3, 11.4], "log10_prefactor": 13.1}, {"step": "RuCl2(CO)3* → RuCl(CO)3* + Cl*, with no saddle by assumption", "note": "Many starts of RuCl2(CO)3* fell apart as they relaxed on the learned potential PET-MAD, so the simulation lets it split and rejoin with no saddle, beside any path that has one. DFT didn't test that.", "reaction_energy_eV": {"rev-vdW-DF2": -0.76, "r²SCAN+rVV10": -0.7, "optB88-vdW": -0.67, "RPBE": -0.54}}, {"step": "RuCl2(CO)3* → RuCl2(CO)3(g)", "rev-vdW-DF2": [4.45, 4.45, -28.8, -20.7, -15.0], "r²SCAN+rVV10": [4.58, 4.58, -30.1, -21.7, -15.9], "optB88-vdW": [4.62, 4.62, -30.5, -22.1, -16.2], "RPBE": [3.24, 3.24, -15.8, -10.0, -5.9], "log10_prefactor": 18.5}], "Al(CH3)2Cl*": [{"step": "RuCl2(CO)3* + Al(CH3)2Cl* → RuCl(CO)3* + Al(CH3)2Cl2*", "note": "Its lowest proposed path had no saddle. Any further barrier is the height of a pose on that path over the lowest one.", "rev-vdW-DF2": [-0.64, 0.1, 11.3, 11.4, 11.6], "r²SCAN+rVV10": [-0.69, 0.14, 10.8, 11.0, 11.2], "optB88-vdW": [-0.48, 0.14, 10.8, 11.1, 11.3], "RPBE": [-0.14, 0.45, 7.5, 8.4, 9.0], "log10_prefactor": 12.3}, {"step": "Al(CH3)2Cl* → Al(CH3)2* + Cl*", "rev-vdW-DF2": [0.54, 0.54, 7.4, 8.4, 9.1], "r²SCAN+rVV10": [0.68, 0.68, 6.0, 7.2, 8.1], "optB88-vdW": [0.52, 0.52, 7.7, 8.7, 9.3], "RPBE": [0.38, 0.46, 8.2, 9.1, 9.7], "bonds_at_the_saddle": "Al–Cl 3.73 Å", "log10_prefactor": 13.2}, {"step": "Al(CH3)2Cl* → Al(CH3)Cl* + CH3*", "rev-vdW-DF2": [0.43, 0.88, 3.9, 5.6, 6.7], "r²SCAN+rVV10": [0.64, 1.2, 0.5, 2.7, 4.3], "optB88-vdW": [0.36, 0.81, 4.7, 6.2, 7.2], "RPBE": [0.23, 0.79, 4.9, 6.4, 7.4], "bonds_at_the_saddle": "Al–C 3.41 Å", "log10_prefactor": 13.3}, {"step": "Al(CH3)2Cl* → Al(CH3)2Cl(g)", "rev-vdW-DF2": [1.77, 1.77, 0.4, 3.6, 5.7], "r²SCAN+rVV10": [1.95, 1.95, -1.5, 2.0, 4.4], "optB88-vdW": [1.79, 1.79, 0.3, 3.4, 5.6], "RPBE": [0.88, 0.88, 9.9, 11.4, 12.4], "log10_prefactor": 19.2}], "H2*": [{"step": "H2* → H2(g)", "rev-vdW-DF2": [0.05, 0.05, 11.7, 11.7, 11.6], "r²SCAN+rVV10": [0.04, 0.04, 11.8, 11.7, 11.6], "optB88-vdW": [0.06, 0.06, 11.6, 11.6, 11.5], "RPBE": [-0.01, 0.0, 12.3, 12.1, 12.0], "log10_prefactor": 12.1}, {"step": "H2* → 2 H*", "rev-vdW-DF2": [-0.34, 0.86, 1.5, 2.9, 3.9], "r²SCAN+rVV10": [-0.15, 0.84, 1.6, 3.0, 4.0], "optB88-vdW": [-0.44, 0.91, 0.9, 2.4, 3.4], "RPBE": [-0.33, 0.98, 0.2, 1.8, 3.0], "bonds_at_the_saddle": "H–H 1.11 Å", "log10_prefactor": 10.4}, {"step": "H2* + Cl* → HCl* + H*", "note": "Its top isn't a converged saddle, but is held where a learned potential's was.", "rev-vdW-DF2": [1.49, 1.49, -4.9, -2.1, -0.2], "r²SCAN+rVV10": [1.58, 1.58, -5.8, -2.9, -0.8], "optB88-vdW": [1.54, 1.54, -5.4, -2.5, -0.5], "RPBE": [1.49, 1.49, -4.9, -2.1, -0.2], "log10_prefactor": 11.0}], "CO*": [{"step": "CO* → CO(g)", "values": "as above"}, {"step": "CO* → C* + O*", "rev-vdW-DF2": [-0.47, 0.68, 4.5, 5.7, 6.5], "r²SCAN+rVV10": [-0.29, 0.87, 2.5, 4.0, 5.1], "optB88-vdW": [-0.59, 0.61, 5.3, 6.3, 7.0], "RPBE": [-0.27, 1.0, 1.1, 2.9, 4.1], "bonds_at_the_saddle": "C–O 2.13 Å", "log10_prefactor": 11.7}], "CH3*": [{"step": "CH3* → CH2* + H*", "rev-vdW-DF2": [0.78, 1.94, -7.1, -3.8, -1.4], "r²SCAN+rVV10": [1.02, 2.0, -7.7, -4.3, -1.8], "optB88-vdW": [0.7, 2.04, -8.2, -4.7, -2.2], "RPBE": [0.83, 2.09, -8.7, -5.1, -2.5], "bonds_at_the_saddle": "C–H 1.45 Å", "log10_prefactor": 13.3}, {"step": "CH3* → CH3(g)", "values": "as above"}]}, "the_precursor_alone": {"about": "One dose and purge of the precursor on the clean face at 400 °C, in rev-vdW-DF2's simulation.", "gases_given_off_less_taken_up_per_nm2": {"CO(g)": 9.2, "RuCl2(CO)3(g)": -2.6, "[RuCl2(CO)3]2(g)": -0.23, "AlCl3(g)": 0.017}, "left_on_each_nm2": {"Cl*": 5.8, "AlCl3*": 0.093}, "one_of_its_routes": "RuCl2(CO)3(g) → Ru(s) + 3 CO(g) + 2 Cl*", "steps": [{"step": "RuCl2(CO)3(g) → RuCl2(CO)3*", "values": "as above"}, {"step": "RuCl2(CO)3* → RuCl(CO)3* + Cl*, with no saddle by assumption", "values": "as above"}, {"step": "RuCl(CO)3* → RuCl(CO)2* + CO*", "rev-vdW-DF2": [0.01, 0.54, 7.2, 8.2, 8.9], "r²SCAN+rVV10": [0.2, 0.59, 6.7, 7.8, 8.5], "optB88-vdW": [-0.11, 0.53, 7.2, 8.2, 8.9], "RPBE": [-0.45, 0.42, 8.4, 9.2, 9.8], "bonds_at_the_saddle": "Ru–C 3.02 Å", "log10_prefactor": 12.9}, {"step": "RuCl(CO)2* + Cl* → RuCl2(CO)2*", "rev-vdW-DF2": [0.58, 0.9, 2.3, 4.0, 5.1], "r²SCAN+rVV10": [0.41, 0.78, 3.5, 5.0, 6.0], "optB88-vdW": [0.66, 0.92, 2.0, 3.8, 5.0], "RPBE": [1.09, 1.09, -0.5, 1.5, 3.0], "bonds_at_the_saddle": "Ru–Cl 3.54 Å", "log10_prefactor": 11.9}, {"step": "RuCl2(CO)2* → RuCl2(CO)* + CO*", "values": "as above"}, {"step": "RuCl2(CO)* → RuCl(CO)* + Cl*", "values": "as above"}, {"step": "RuCl(CO)* → RuCl* + CO*", "values": "as above"}, {"step": "RuCl* → Ru* + Cl*", "values": "as above"}, {"step": "CO* → CO(g)", "times": "3", "values": "as above"}, {"step": "Ru* → Ru(s)", "values": "as above"}]}, "by_thermodynamics": {"about": "Each reactant's most favourable overall reaction by itself or with the film, whatever its rate, among the calculated solids and this network's gases, by rev-vdW-DF2's free energy at 300 °C.", "[RuCl2(CO)3]2": {"reaction": "16/3 RuAl(s) + [RuCl2(CO)3]2(g) → 2 Al2O3(s) + 4/3 AlCl3(s) + 22/3 Ru(s) + 6 C(s)", "electronic energy, and free energy at 200, 300 and 400 °C with each gas at 1 bar, in eV": {"rev-vdW-DF2": [-20.79, -18.27, -17.77, -17.25], "r²SCAN+rVV10": [-21.89, -19.38, -18.87, -18.35], "optB88-vdW": [-21.85, -19.33, -18.83, -18.31], "RPBE": [-14.06, -11.54, -11.04, -10.51]}, "agreement": "The functionals agree on the sign at 300 °C, where they differ by up to 7.83 eV, or 47% of its mean size."}, "Al(CH3)2Cl": {"reaction": "4/3 RuAl(s) + Al(CH3)2Cl(g) → 2/3 Ru2Al3(s) + 1/3 AlCl3(s) + 1/2 C(s) + 3/2 CH4(g)", "electronic energy, and free energy at 200, 300 and 400 °C with each gas at 1 bar, in eV": {"rev-vdW-DF2": [-1.63, -1.45, -1.41, -1.38], "r²SCAN+rVV10": [-1.81, -1.62, -1.59, -1.55], "optB88-vdW": [-1.58, -1.39, -1.36, -1.32], "RPBE": [-1.16, -0.98, -0.95, -0.91]}, "agreement": "The functionals agree on the sign at 300 °C, where they differ by up to 0.64 eV, or 48% of its mean size."}, "H2": "none"}, "decomposition_in_the_gas": {"method": "Single points in Gaussian bases in our DFT code, on PBE0-D3(BJ) structures, for the single steps that a search with the learned potential OrbMol-v2 found likeliest. Saddles have transition-state theory's rates, and bonds that break without one a ceiling, from rejoining at every collision. The rates are for 10 Pa of the vapour in 100 Pa of N2, and are forward ones alone, so less is lost where the products rejoin. Surfaces, chains and routes of several steps aren't counted, and can be far faster. Against 5 measured rates of silanes' and aluminium alkyls' eliminations at high pressure, the rates were off by a mean factor of 18.1 in ωB97M-V, 19.8 in PBE0-D3(BJ) and 86.0 in r²SCAN-D4. As free-energy barriers, in ωB97M-V, 8 differences between them of over 0.2 eV (0.68 on average) were 29% off, and 100% had the right sign. So ωB97M-V missed our pass mark (tenfold, with differences under 50% off and 85% right in sign). No transition metal's rate was checked, nor the slowing at low pressure. These rates aren't in the simulation.", "[RuCl2(CO)3]2": {"fastest_at_400_°C": "Ru2Cl4(CO)6 → Ru2Cl4(CO)5 + CO", "doubts": ["Some of these results are doubtful; see the notes after them."], "log10 of a ceiling on the calculated channels' forward rate per second at 200, 300 and 400 °C": {"ωB97M-V": [6.9, 6.8, 6.8], "PBE0-D3(BJ)": [6.9, 6.8, 6.4], "r²SCAN-D4": [6.8, 6.8, 6.2], "ωB97M(2)": [6.9, 6.8, 6.8], "CCSD(T)": [6.9, 6.8, 6.8]}, "note": "The rate also counts the bridged molecule's own channels, which fade as it splits, so it can fall with temperature.", "notes_on_the_results": {"doubts": ["The splitting of Ru2Cl4(CO)6 isn't counted as decomposition. In ωB97M-V, under 0.1% of the formula units in 10 Pa are single RuCl2(CO)3 at 100 °C, and 6.03% at 400 °C. The total lacks their reactions with each other, and the oligomers' own channels, but for a neutral ligand's loss."]}}, "Al(CH3)2Cl": {"fastest_at_400_°C": "Al(CH3)2Cl → Al(CH3)Cl + CH3", "doubts": ["Some of these results are doubtful; see the notes after them."], "log10 of a ceiling on the calculated channels' forward rate per second at 200, 300 and 400 °C": {"ωB97M-V": [-21.8, -14.8, -9.9], "PBE0-D3(BJ)": [-19.4, -12.7, -8.2], "r²SCAN-D4": [-18.0, -11.5, -7.2], "ωB97M(2)": [-21.3, -14.4, -9.6], "CCSD(T)": [-20.6, -13.8, -9.1]}, "notes_on_the_results": {"doubts": ["The splitting of Al2(CH3)4Cl2 isn't counted as decomposition. In ωB97M-V, 0.942% of the formula units in 10 Pa are single Al(CH3)2Cl at 100 °C, and 100% at 400 °C. The total lacks their reactions with each other, and the oligomers' own channels."]}}, "H2": {"fastest_at_400_°C": "H2 → 2 H", "log10 of a ceiling on the calculated channels' forward rate per second at 200, 300 and 400 °C": {"ωB97M-V": [-39.8, -31.6, -25.8], "PBE0-D3(BJ)": [-38.0, -30.1, -24.5], "r²SCAN-D4": [-39.4, -31.3, -25.6], "ωB97M(2)": [-39.8, -31.6, -25.8], "CCSD(T)": [-40.2, -31.9, -26.1]}}}}, "simulated_growth": {"about": "Simulated every 25 °C. Growth is the metal's atoms a nm² in the last cycle, and counts from 0.15. It's unlimited, as in chemical vapour deposition, if it's over 30 or if a dose of the precursor by itself still deposits over a quarter as much after 200 to 1,900 s of it, on the shared steps, which lack any traps or routes that this cycle's add. That deposit may then still be changing, by tenfold or more. What one reactant deposits otherwise is named at about that share, and etching is a net loss of the metal. Such rates assume an endless supply of gas. Self-limited growth needn't be saturated, since the cycle may clear the residues that stop a reactant by itself. A window is where growth is self-limited, the metal's share of the deposit is within 9 at.% of the film's, the precursor doesn't go on depositing with its residues, and no foreign solid is named. One is named only if it's favoured at the end of every dose (in unlimited growth, of the precursor's), among the elements and the incomplete set of compounds, nearly all binary, that were calculated. The face also has to hold over one atom a nm² of each of its foreign elements, even if only in whole ligands, so a solid may be favoured within a window too. Of several, the one that gains most for each of its atoms is named, though another may be more stable. Where the cycles swing, and no solid passes that test in all of them, one that passes it in over half of them is named. All four functionals put every checked deposition from a halide, a carbonyl or RuO4 too far uphill, by about half of its enthalpy's mean size, so a lack of growth, or etching, may be false even where they agree.", "doubt": "Any metal from the precursor by itself grows at this compound face's rates, though it would soon cover the face, so such growth may be false. The precursor's carbon has no sink in the model's main runs, so any that stays shuts the face, and limits the growth by assumption. A lack of deposition by the precursor alone, or a window's upper end, is therefore no sign that it's stable. In the other limit, if its carbon can also become graphite with no barrier, which may be too easy, the precursor alone first goes on depositing at 475 °C in rev-vdW-DF2. Only bare C atoms and chains become graphite, so any other fragments can jam the face, and delay that by over 100 K. In rev-vdW-DF2 at 350 to 400 °C a dose converts or removes nearly all of the main solid in the one layer within reach, so with a deeper reach it might go on.", "rev-vdW-DF2": {"outcomes": {"50 to 250 °C": "no growth of RuAl, with solid C favoured", "275 to 300 °C": "self-limited growth, off the film's composition, with solid C favoured", "325 °C": "self-limited growth, off the film's composition", "350 to 375 °C": "self-limited growth, off the film's composition; a dose converts or removes nearly all of the main solid within reach, so the amounts may depend on that assumed depth", "400 to 450 °C": "self-limited growth, off the film's composition, with solid C favoured; a dose converts or removes nearly all of the main solid within reach, so the amounts may depend on that assumed depth", "475 to 650 °C": "self-limited growth, off the film's composition; a dose converts or removes nearly all of the main solid within reach, so the amounts may depend on that assumed depth"}, "°C": [100, 150, 200, 250, 300, 350, 400], "Ru in a cycle": [0, 0, 0, 0, 1.4, 4.2, 6.3], "Al in a cycle": [0, 0, 0, 0, 2.4, 8.4, 13], "Ru from the precursor alone, with no sink for its carbon": [0, 0, 0, 0, 0.0053, 0.0094, 0.032], "Ru from the precursor alone, if its residues can form solids, and its carbon graphite, with no barrier": [0, 0, 0, 0, 0.0053, 0.0094, 0.032], "C left in broken ligands by its first dose": [0, 0, 0, 0, 0, 0, 0], "at_250_°C_where_the_cycles_give_no_growth": {"left_on_each_nm2": {"Ru(CO)2*": 3.3, "Ru(CO)*": 0.6, "AlCl3*": 0.36}, "most_limiting_step": "Ru(CO)* → Ru* + CO*, in the dose and purge of H2. Its barrier on the bare face is 1.91 eV. Made ten times faster both ways, it raises the growth a few cycles later from 1.3e-05 to 0.00013, the most of 21 tried that pile up no residue. Over the last 20 of 200 more cycles the mean growth is 0.00013 with that haste, and 1.3e-05 without. It makes a bare adatom, which real growth may not need."}}, "r²SCAN+rVV10": {"outcomes": {"50 to 250 °C": "no growth of RuAl, with solid C favoured", "275 to 400 °C": "no growth of RuAl, with solid Al2O3 favoured; the co-reactant by itself, from the clean face, goes on depositing its own metal", "425 °C": "the cycles deposit an excess of the co-reactant's metal, with solid Al2O3 favoured; the co-reactant by itself, from the clean face, goes on depositing its own metal", "450 to 525 °C": "the cycles deposit an excess of the co-reactant's metal, off the film's composition, with solid Al2O3 favoured; the co-reactant by itself, from the clean face, goes on depositing its own metal", "550 to 575 °C": "the cycles deposit an excess of the co-reactant's metal, off the film's composition; the co-reactant by itself, from the clean face, goes on depositing its own metal"}, "°C": [100, 150, 200, 250, 300, 350, 400], "Ru in a cycle": [0, 0, 0, 0, 0, 0, 0.0089], "Al in a cycle": [0, 0, 0, 0, 0, 0, 0.053], "Ru from the precursor alone, with no sink for its carbon": [0, 0, 0, 0, 0, 0.0052, 0.021], "Ru from the precursor alone, if its residues can form solids, and its carbon graphite, with no barrier": [0, 0, 0, 0, 0, 0.0052, 0.021], "atoms from Al(CH3)2Cl alone, in one dose after a long exposure of the clean face": [0, 0, 0.0092, 0.12, 2.1, 20, 90], "C left in broken ligands by its first dose": [0, 0, 0, 0, 0, 0, 0], "at_400_°C_where_the_cycles_give_no_growth": {"left_on_each_nm2": {"Al*": 6.5, "Ru(CO)2*": 3.6, "Ru(CO)*": 0.16}, "most_limiting_step": "Ru(CO)2* → Ru(CO)* + CO*, in the dose and purge of Al(CH3)2Cl. Its barrier on the bare face is 2.22 eV. Made ten times faster both ways, it raises the growth a few cycles later from 0.0089 to 0.099, the most of 40 tried that pile up no residue. Over the last 20 of 200 more cycles the mean growth is 0.1 with that haste, and 0.009 without."}}, "optB88-vdW": {"°C": [100, 150, 200, 250, 300, 350, 400], "Ru in a cycle": [0, 0, 0, 0, 0, 3.6, 7.0], "Al in a cycle": [0, 0, 0, 0, 0, 6.7, 14], "Ru from the precursor alone, with no sink for its carbon": [0, 0, 0, 0, 0, 0.025, 0.028], "Ru from the precursor alone, if its residues can form solids, and its carbon graphite, with no barrier": [0, 0, 0, 0, 0, 0.025, 0.028], "earlier_cycles_that_did_grow_where_the_last_doesn't,_if_ten_or_more": {"325 °C": 45}, "C left in broken ligands by its first dose": [0, 0, 0, 0, 0, 0, 0], "at_325_°C_where_the_cycles_give_no_growth": {"left_on_each_nm2": {"Ru(CO)*": 3.6, "Ru(CO)2*": 1.2}, "most_limiting_step": "RuCl(CO)* → RuCl* + CO*, in the dose and purge of [RuCl2(CO)3]2. Its barrier on the bare face is 1.64 eV. Made ten times faster both ways, it raises the growth a few cycles later from 0.016 to 4.1, the most of 27 tried that pile up no residue. Over the last 20 of 200 more cycles the mean growth is 4.1 with that haste, and 0.015 without."}}, "RPBE": {"°C": [100, 150, 200, 250, 300, 350, 400], "Ru in a cycle": [0, 0, 0, 0, 0, 0, 0], "Al in a cycle": [0, 0, 0, 0, 0, 0, -0.0076], "Ru from the precursor alone, with no sink for its carbon": [0, 0, 0, 0.0054, 0.02, 0.0057, 0], "Ru from the precursor alone, if its residues can form solids, and its carbon graphite, with no barrier": [0, 0, 0, 0.0054, 0.02, 0.0057, 0], "atoms from Al(CH3)2Cl alone, in one dose after a long exposure of the clean face": [0, 0, 0.017, 0.16, 2.5, 23, 97], "still_changing_in_the_last_cycle": "425 °C", "C left in broken ligands by its first dose": [0, 0, 0, 0, 0, 0, 0], "at_400_°C_where_the_cycles_give_no_growth": {"left_on_each_nm2": {"Al*": 6.7, "Ru(CO)2*": 3.1, "Ru(CO)*": 0.79}, "most_limiting_step": "Ru(CO)* → Ru* + CO*, in the dose and purge of H2. Its barrier on the bare face is 2.17 eV. Made ten times faster both ways, it raises the growth a few cycles later from 0.0021 to 0.018, the most of 22 tried that pile up no residue. Over the last 20 of 200 more cycles the mean growth is 0.0092 with that haste, and 0.004 without. It makes a bare adatom, which real growth may not need."}}, "rev-vdW-DF2, if every adsorbate crowds every other": {"50 to 300 °C": "no growth of RuAl, with solid C favoured", "325 °C": "self-limited growth, off the film's composition, with solid C favoured", "350 °C": "growth, off the film's composition, with solid C favoured; the co-reactant by itself, from the clean face, goes on depositing its own metal", "375 °C": "growth, off the film's composition; the co-reactant by itself, from the clean face, goes on depositing its own metal", "400 to 450 °C": "growth, off the film's composition, with solid C favoured; a dose converts or removes nearly all of the main solid within reach, so the amounts may depend on that assumed depth; the co-reactant by itself, from the clean face, goes on depositing its own metal", "475 to 500 °C": "unlimited growth, off the film's composition; the co-reactant by itself, from the clean face, goes on depositing its own metal", "525 to 550 °C": "the cycles deposit an excess of the co-reactant's metal, off the film's composition; a dose converts or removes nearly all of the main solid within reach, so the amounts may depend on that assumed depth; the co-reactant by itself, from the clean face, goes on depositing its own metal", "575 to 625 °C": "the cycles deposit an excess of the co-reactant's metal, off the film's composition; a dose converts or removes nearly all of the main solid within reach, so the amounts may depend on that assumed depth", "650 °C": "unlimited growth, off the film's composition; a dose converts or removes nearly all of the main solid within reach, so the amounts may depend on that assumed depth"}, "rev-vdW-DF2, if a metal atom can join or leave the film with one halogen, as at a kink": {"50 to 250 °C": "no growth of RuAl, with solid C favoured", "275 to 300 °C": "self-limited growth, off the film's composition, with solid C favoured", "325 °C": "self-limited growth, off the film's composition", "350 to 375 °C": "self-limited growth, off the film's composition; a dose converts or removes nearly all of the main solid within reach, so the amounts may depend on that assumed depth", "400 to 450 °C": "self-limited growth, off the film's composition, with solid C favoured; a dose converts or removes nearly all of the main solid within reach, so the amounts may depend on that assumed depth", "475 to 650 °C": "self-limited growth, off the film's composition; a dose converts or removes nearly all of the main solid within reach, so the amounts may depend on that assumed depth"}}, "one_simulated_cycle": {"about": "Cycle 5 of rev-vdW-DF2's simulation at 350 °C, on each nm². Only the largest amounts are given.", "doses": [{"dose": "[RuCl2(CO)3]2", "gases_given_off_less_taken_up": {"CO(g)": 12, "RuCl2(CO)3(g)": -2.8, "[RuCl2(CO)3]2(g)": -0.68, "AlCl3(g)": 0.28}, "left_after_its_purge": {"Cl*": 5.6, "AlCl3*": 1.4, "RuCl(CO)*": 0.25, "RuCl2(CO)*": 0.19}, "change_in_solids": {"RuAl(s)": 8.4, "RuAl2(s)": -4.9, "Ru(s)": 0.26, "Ru4Al13(s)": -0.021}}, {"dose": "Al(CH3)2Cl", "gases_given_off_less_taken_up": {"Al(CH3)2Cl(g)": -37000, "Al(CH3)Cl2(g)": 19000, "Al(CH3)3(g)": 19000, "[Al(CH3)2Cl]2(g)": -56, "CH3(g)": 36, "AlH(CH3)2(g)": 1.8, "AlCl(g)": 0.55}, "left_after_its_purge": {"Cl*": 2.6, "C2*": 0.26, "AlCl3*": 0.16, "Ru(CO)*": 0.071, "Al*": 0.065}, "change_in_solids": {"RuAl2(s)": 8.8, "RuAl(s)": -8.4, "Ru(s)": -0.26, "Ru4Al13(s)": 0.05}}, {"dose": "H2", "gases_given_off_less_taken_up": {"H2(g)": -0.27, "C2H2(g)": 0.24, "AlCl(g)": 0.062, "CO(g)": 0.056, "C2H4(g)": 0.011}, "left_after_its_purge": {"Cl*": 2.7, "AlCl3*": 0.084}, "change_in_solids": {"RuAl2(s)": 0.1}}]}, "simulated_window_up_to_400_°C": {"rev-vdW-DF2": "none", "r²SCAN+rVV10": "none", "optB88-vdW": "none", "RPBE": "none", "agreement": "No functional has one.", "rev-vdW-DF2, if every adsorbate crowds every other": "none", "rev-vdW-DF2, if the steps whose tops weren't found have no barrier": "none", "rev-vdW-DF2, if a metal atom can join or leave the film with one halogen, as at a kink": "none", "self-limited growth, without the window's other conditions": {"rev-vdW-DF2": "275 to 400 °C", "r²SCAN+rVV10": "none", "optB88-vdW": "350 to 400 °C", "RPBE": "none"}}}